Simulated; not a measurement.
{"formula": "Ho3Cu4Si4", "space_group": "Immm", "property": "electric field gradients and quadrupole couplings", "method": {"name": "r²SCAN", "program": "our DFT code", "known_error": "In our tests on 74 crystals, 83 quadrupole couplings of various elements lay typically 10% from the measured ones, and within 25% four times in five, though small ones can be far off."}, "notes": ["The gradients are for atoms at rest. Vzz is the tensor's principal value of largest size. A coupling is the size of eQVzz/h, for the isotope's tabulated quadrupole moment Q (Stone, IAEA, INDC(NDS)-0833, 2021). A site's number counts its element's sites in the structure's order.", "In our tests on five metals of lanthanides with 4f in the core, each relaxed in both codes, our DFT code's and VASP's gradients at atoms other than the lanthanide and Pt differed by up to a quarter, and small ones and their asymmetries by more.", "Any hyperfine field from the 4f moments of Ho is left out.", "The remaining notes are on the crystal's structure and ground state.", "Ho is calculated as trivalent, with its 4f electrons held in the core, so their moment and levels are left out. Its PAW file is pslibrary's, regenerated with an added f projector that was set by agreement with VASP."], "caution": "Some of these results are doubtful; see the notes after them.", "structure": {"cell": {"a": 4.101, "b": 6.492, "c": 13.573}, "sites": [["Ho", "2a", 0, 0, 0], ["Ho", "4j", 0.5, 0, 0.37], ["Cu", "8l", 0, 0.3095, 0.331], ["Si", "4h", 0, 0.185, 0.5], ["Si", "4i", 0, 0, 0.2161]], "relaxed_in": "r²SCAN", "starting_structure": "a calculated one from the Materials Project"}, "values": {"sites": {"Ho1": {"Vzz_1e21_V_per_m2": null}, "Ho2": {"Vzz_1e21_V_per_m2": null}, "Cu": {"Vzz_1e21_V_per_m2": -2.05, "asymmetry": 0.64, "Vzz_axis": "at 47° to its shortest bond (to Si)", "isotope": "63Cu", "quadrupole_coupling_size_MHz": 10.9, "highest_NQR_line_MHz": 5.82}, "Si1": {"Vzz_1e21_V_per_m2": 1.97, "asymmetry": 0.78}, "Si2": {"Vzz_1e21_V_per_m2": 2.9, "asymmetry": 0.7}}}, "ground_state": {"method": "r²SCAN", "program": "our DFT code", "energy_above_hull_meV_per_atom": 0, "magnetic_order_without_4f_moments": "none"}, "notes_on_the_results": {"notes": ["In 10²¹ V/m², Vzz comes out as +7.88 (asymmetry 0.61) at Ho1 and +7.06 (asymmetry 0.07) at Ho2. That isn't given as a value, since the 4f electrons are frozen as a round shell, which leaves out their own gradient.", "By Löwdin's projections, Cu's d orbitals hold 9.69 electrons, and dxy + dx²−y² − (dxz + dyz)/2 − dz² is +0.01, with z along the axis of Vzz. These counts move charge from anions to cations, so they compare only between sites with like neighbours, and to about 0.03 electron. A positive imbalance makes Vzz more positive, but uneven p orbitals, which aren't counted, often outweigh it.", "At Si1 and Si2, a coarser mesh of k-points may change the gradient by up to a quarter, or by 0.04 × 10²¹ V/m² where it is small."]}, "run_times": {"this_property": ["Our DFT code, r²SCAN single point with electric field gradients (11 atoms, 1,080 k-points): 13 s on 16 vCPUs (AMD EPYC).", "Our DFT code, r²SCAN single point with electric field gradients (11 atoms, 480 k-points): 27 s on 4 vCPUs (AMD EPYC).", "Our DFT code, r²SCAN single point (11 atoms, 480 k-points): 38 s on 4 vCPUs (AMD EPYC).", "Together these used 7.8 vCPU-minutes."]}}